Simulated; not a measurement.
{"formula": "Hf2CuAl", "space_group": "P4/mmm", "property": "electric field gradients and quadrupole couplings", "method": {"name": "r²SCAN", "program": "dft", "known_error": "In our tests on 74 crystals, 83 quadrupole couplings of various elements lay typically 10% from the measured ones, and within 25% four times in five, though small ones can be far off."}, "notes": ["The gradients are for atoms at rest. Vzz is the tensor's principal value of largest size. A coupling is the size of eQVzz/h, for the isotope's tabulated quadrupole moment Q (Stone, IAEA, INDC(NDS)-0833, 2021).", "Spin–orbit coupling is left out, which can move the gradients at and beside Hf. In our tests it moved some heavy elements' by next to nothing, and Bi's in Bi₂Se₃ by over half."], "caution": "Some of these results are doubtful; see the notes after them.", "structure": {"cell": {"a": 3.026, "c": 7.64}, "sites": [["Hf", "2g", 0, 0, 0.236], ["Cu", "1c", 0.5, 0.5, 0], ["Al", "1d", 0.5, 0.5, 0.5]], "relaxed_in": "r²SCAN", "starting_structure": "a calculated one from the Alexandria database"}, "values": {"sites": {"Hf": {"Vzz_1e21_V_per_m2": 6.13, "asymmetry": 0.0, "isotope": "177Hf", "quadrupole_coupling_size_MHz": 499, "highest_NQR_line_MHz": 107}, "Cu": {"Vzz_1e21_V_per_m2": -0.94, "asymmetry": 0.0, "Vzz_axis": "along c", "isotope": "63Cu", "quadrupole_coupling_size_MHz": 4.98, "highest_NQR_line_MHz": 2.49}, "Al": {"Vzz_1e21_V_per_m2": -2.24, "asymmetry": 0.0, "isotope": "27Al", "quadrupole_coupling_size_MHz": 7.93, "highest_NQR_line_MHz": 2.38}}}, "ground_state": {"method": "r²SCAN", "program": "dft", "energy_above_hull_meV_per_atom": 105, "magnetic_order": "none"}, "notes_on_the_results": {"notes": ["By Löwdin's projections, Cu's d orbitals hold 9.64 electrons, and dxy + dx²−y² − (dxz + dyz)/2 − dz² is +0.02, with z along the axis of Vzz. These counts move charge from anions to cations, so they compare only between sites with like neighbours, and to about 0.03 electron. A positive imbalance makes Vzz more positive, but uneven p orbitals, which aren't counted, often outweigh it.", "At Hf and Al, a coarser mesh of k-points may change the gradient by up to a quarter, or by 0.04 × 10²¹ V/m² where it is small."]}, "run_times": {"this_property": ["r²SCAN single point with electric field gradients (4 atoms, 14,580 k-points): 30 s on 16 vCPUs (Intel Xeon).", "r²SCAN single point with electric field gradients (4 atoms, 5,488 k-points): 46 s on 4 vCPUs (Intel Xeon).", "r²SCAN single point (4 atoms, 2,904 k-points): 46 s on 4 vCPUs (Intel Xeon).", "Together these used 14 vCPU-minutes."]}}